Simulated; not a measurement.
{"formula": "BaHgSbF", "space_group": "P4/nmm", "property": "relaxed structure and formation energy", "method": {"name": "r²SCAN+rVV10", "program": "our DFT code"}, "notes": ["A learned potential took the relaxation's first steps, and DFT finished it. No distortion of lower symmetry was looked for, except any that an order of spins or orbitals brings, so the crystal may be unstable against one.", "The values with spin–orbit coupling rest on a further run, with no atom moved. All the others leave it out. In our tests on six compounds, our DFT code and VASP differed by 0.01 eV per atom on average in the coupling's effect on the formation energy.", "The hull is built from a list of measured and predicted phases of these elements, in the same method. Most of those were relaxed by a learned potential and then loosely by DFT, which in a few left the potential's cell as it was.", "The states at the Fermi level are averaged over about 0.1 eV.", "Our list of phases has no other structure of this formula, so none was compared."], "caution": "Some of these results are doubtful; see the notes after them.", "structure": {"origin_choice": 2, "cell": {"a": 4.669, "c": 9.271}, "sites": [["Ba", "2c", 0.25, 0.25, 0.3582], ["Hg", "2a", 0.75, 0.25, 0], ["Sb", "2c", 0.25, 0.25, 0.8085], ["F", "2b", 0.75, 0.25, 0.5]], "relaxed_in": "r²SCAN+rVV10", "before_relaxation": {"source": "a calculated one from the Alexandria database", "space_group": "P4/nmm", "origin_choice": 2, "cell": {"a": 4.745, "c": 9.556}, "sites": [["Ba", "2c", 0.25, 0.25, 0.3576], ["Hg", "2a", 0.75, 0.25, 0], ["Sb", "2c", 0.25, 0.25, 0.8117], ["F", "2b", 0.75, 0.25, 0.5]]}}, "values": {"formation_energy_eV_per_atom": -1.918, "energy_above_hull_meV_per_atom": 7, "cohesive_energy_eV_per_atom": 3.58, "band_gap_eV": 0.0, "states_at_fermi_level_per_eV_per_atom": 0.14, "unenhanced_sommerfeld_coefficient_mJ_per_K2_per_mol_of_atoms": 0.33, "density_g_per_cm3": 7.87, "volume_Å3_per_atom": 25.26, "magnetic_order": "none", "formation_energy_with_spin_orbit_eV_per_atom": -1.933, "band_gap_with_spin_orbit_eV": 0.0, "states_at_fermi_level_with_spin_orbit_per_eV_per_atom": 0.09, "dimensions_of_bonding": 3, "is_polar": false, "nearest_neighbours_Å": {"Ba–F": 2.68, "Hg–Sb": 2.93}, "neighbours": {"Ba": "4 F at 2.68 Å and 4 Sb at 3.65 Å [1 more Sb at 4.17 Å]", "Hg": "4 Sb at 2.93 Å and 4 Hg at 3.30 Å", "Sb": "4 Hg at 2.93 Å and 4 Ba at 3.65 Å [1 more Ba at 4.17 Å]", "F": "4 Ba at 2.68 Å [FBa₄ tetrahedron, angles 104 to 121°]"}, "lowest_mixture_of_other_formulas": [{"formula": "BaF2", "space_group": "Fm-3m", "share_of_atoms": 0.375, "formation_energy_eV_per_atom": -4.222, "structure_is_from": "the Materials Project"}, {"formula": "Ba3Hg2Sb4", "space_group": "C2/m", "share_of_atoms": 0.225, "formation_energy_eV_per_atom": -0.904, "structure_is_by_analogy": true}, {"formula": "BaSb3", "space_group": "C2/m", "share_of_atoms": 0.2, "formation_energy_eV_per_atom": -0.695, "structure_is_from": "the Materials Project"}, {"formula": "Hg", "share_of_atoms": 0.2}], "energy_above_that_mixture_meV_per_atom": 7}, "notes_on_the_results": {"notes": ["Through its 4 F, Ba shares edges with 4 Ba, and corners with 4 Ba (Ba–F–Ba 121°). That count leaves out Hg and Sb.", "The formation energy is relative to bcc Ba, solid Hg, rhombohedral Sb and F₂ molecules.", "No moments survive from a start with parallel spins.", "It has no gap, as the valence and conduction bands overlap, by at least 0.33 eV.", "With spin–orbit coupling it has no gap, as the valence and conduction bands overlap by at least 0.07 eV. Without it there is none, as they overlap by at least 0.33 eV. The two overlaps come from different k-points, so a change in them needn't all be the coupling's.", "Its bands, in r²SCAN+rVV10, touch or overlap only slightly, and that functional can close a real gap."], "on_the_method": {"known_error": "On compounds with a large volume per atom in our tests, it missed measured formation enthalpies by 0.06 eV per atom and volumes by 1.7% on average. Its competing phases and elements may have used any of our builds. Put on one zero, their energies agreed within 0.13 meV per atom in nine of ten, but about one magnetic run in fifty ended in another state."}}, "run_times": {"relaxation_and_ground_state": ["The learned potential PET-MAD, first guess at the structure, which DFT may not use (8 atoms): 19 s on 4 vCPUs (Intel Xeon).", "Our DFT code, r²SCAN+rVV10 single point, 4 runs (8 atoms): from 9 s (192 k-points, light settings) to 19 s (432 k-points) on 4 vCPUs (Intel Xeon), summing to 53 s.", "Our DFT code, r²SCAN+rVV10 relaxation (8 atoms, 192 k-points, 6 steps): 10 s on 16 vCPUs (Intel Xeon).", "Our DFT code, r²SCAN+rVV10 single point with band energies, 2 runs (8 atoms, 216 k-points): 13 s (bands at 121 k-points) and 19 s (bands at 365 k-points) on 16 vCPUs (Intel Xeon).", "Our DFT code, r²SCAN+rVV10 single point with band energies, 2 runs (8 atoms, 216 k-points): 13 s (bands at 16 k-points) and 17 s (bands at 22 k-points) on 4 vCPUs (Intel Xeon).", "Our DFT code, r²SCAN+rVV10 single point with density of states (8 atoms, 108 k-points, 864-point k-mesh for the density of states): 15 s on 4 vCPUs (Intel Xeon).", "Our DFT code, r²SCAN+rVV10+SOC single point with density of states (8 atoms, 108 k-points, 864-point k-mesh for the density of states): 1.7 min on 16 vCPUs (Intel Xeon).", "Our DFT code, r²SCAN+rVV10+SOC single point with band energies (8 atoms, 108 k-points, bands at 13 k-points): 12 s on 16 vCPUs (Intel Xeon).", "Together these used 49 vCPU-minutes."]}}